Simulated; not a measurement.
{"formula": "Na2BaTi2Si4O14", "space_group": "Ima2", "property": "refractive index and optical absorption", "method": {"name": "r²SCAN by independent particles, moved to HSE06's gap, without excitons, local fields, phonons or spin–orbit coupling", "program": "dft", "known_error": "In our tests on 54 crystals with direct gaps over 1.2 eV, it missed the refractive index measured below the gap by 3% on average, while Abbe numbers were about a quarter too high, and absorption near the edge was often only half the measured."}, "notes": ["The onsets share the error of HSE06's gap. In our tests on 35 oxides of early transition metals to which it gave over 4 eV, HSE06's gap was always wider than the measured one, mostly an edge of absorption, by 1.0 eV on average.", "Coordinates of k are in the reciprocal axes of the conventional cell.", "The remaining notes are on the crystal's structure and ground state.", "In a wide-gap oxide of Ti, V, Nb, Ta, Mo or W, the gap in r²SCAN is typically 0 to 15% below the measured edge of absorption, by our tests."], "structure": {"cell": {"a": 10.413, "b": 13.918, "c": 8.1}, "sites": [["Na", "4a", 0, 0, 0], ["Na", "4b", 0.25, 0.1509, 0.0064], ["Ba", "4b", 0.25, 0.7489, 0.5015], ["Ti", "4b", 0.25, 0.5316, 0.7725], ["Ti", "4b", 0.25, 0.5333, 0.2747], ["Si", "8c", 0.0297, 0.1445, 0.2962], ["Si", "8c", 0.0298, 0.1452, 0.6925], ["O", "4b", 0.25, 0.5343, 0.9838], ["O", "4b", 0.25, 0.5474, 0.4856], ["O", "8c", 0.0367, 0.1409, 0.4943], ["O", "8c", 0.0892, 0.2492, 0.2422], ["O", "8c", 0.1173, 0.0659, 0.7809], ["O", "8c", 0.1192, 0.0647, 0.2121], ["O", "8c", 0.1188, 0.6387, 0.7383], ["O", "8c", 0.1191, 0.6405, 0.2478]], "relaxed_in": "r²SCAN", "starting_structure": "a calculated one from the Materials Project"}, "values": {"refractive_index_at_long_wavelengths": 1.73, "electronic_permittivity": 2.99, "refractive_index_at_589_nm": 1.75, "refractive_index_at_589_nm_by_polarisation": {"along a": 1.72, "along b": 1.72, "along c": 1.82}, "birefringence_at_long_wavelengths": 0.096, "birefringence_at_589_nm": 0.104, "abbe_number": 42, "onset_of_direct_absorption_at_1_per_μm_eV": 5.47, "onset_above_band_gap_eV": 0.14, "onset_of_direct_absorption_at_10_per_μm_eV": 5.9, "direct_absorption_at_589_nm_per_μm": 0, "efficiency_of_an_ideal_solar_cell_0.5_μm_thick_by_direct_absorption_percent": 0.0}, "measured": ["Measured: refractive index 1.789 (batisite, at 589 nm, greatest principal value).", "Measured: refractive index 1.732 (batisite, at 589 nm, middle principal value).", "Measured: refractive index 1.727 (batisite, at 589 nm, least principal value)."], "ground_state": {"method": "r²SCAN", "program": "dft", "energy_above_hull_meV_per_atom": 15, "magnetic_order": "none"}, "notes_on_the_results": {"notes": ["Every transition is moved up by 1.40 eV, which makes the least direct gap 5.35 eV, as in HSE06. That is also its band gap, to within 0.02 eV.", "The transition across r²SCAN's least direct gap, at the zone-boundary point k = (0, 1, 0), is weak: its Kane energy 2|p|²/m is 0.06 eV, as a mean over polarisations (0.19 along a, 0.00 along b and 0.00 along c). That is summed over the 2 transitions within about 0.03 eV of the lowest. The first transition at that point whose mean Kane energy is 1 eV or more lies 1.18 eV higher.", "Some polarisation reaches 1 per μm at 5.37 eV, and at 5.77 eV all of them do, a spread of 0.40 eV. By axis, it is first reached at 5.37 eV along a, 5.69 eV along b and 5.77 eV along c.", "Up to 12 eV, the mean ε₂, smoothed by 0.1 eV, has peaks of 3.8 at 6.5 eV, 2.7 at 8.0 eV and 2.5 at 10.5 eV."]}, "run_times": {"this_property": ["HSE06 single point with band energies (46 atoms, 16 k-points, bands at 4 k-points): 75 s on 16 vCPUs (AMD EPYC).", "r²SCAN single point with independent-particle optics (46 atoms, 32 k-points, 16-point k-mesh for the optics, 311 bands, k·p interpolation between the k-points): 90 s on 16 vCPUs (AMD EPYC).", "r²SCAN single point with independent-particle optics (46 atoms, 32 k-points, 1 k-point for the optics, 106 empty bands): 34 s on 16 vCPUs (AMD EPYC).", "Together these used 53 vCPU-minutes."]}}